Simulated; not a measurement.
{"formula": "La6BiAs2S3", "space_group": "C2/m", "property": "plasma frequency and Fermi velocity", "method": {"name": "r²SCAN+rVV10", "program": "The DFT code and BoltzTraP2 26.3.1", "known_error": "In our tests on 28 metals, its plasma frequencies missed the measured ones by 13% in the median and were mostly too high, most of all in the magnets Fe and FeSn, at 1.7 and 2.6 times the measured."}, "notes": ["BoltzTraP2 interpolated the bands from 3554 irreducible k-points. The sums over the Fermi surface are at 300 K, without spin–orbit coupling. The plasma frequency is Drude's, unscreened. All electrons are taken to have one mean free path λ, which isn't calculated. Correlations that make electrons heavier are left out."], "values": {"plasma_frequency_eV": 3.22, "rms_fermi_velocity_1e5_m_per_s": 5.31, "resistivity_times_mean_free_path_1e-16_ohm_m2": 26.5, "lowest_plasma_frequency_eV": 2.9, "highest_plasma_frequency_eV": 3.63, "resistivity_times_mean_free_path_along_best_axis_1e-16_ohm_m2": 22.0, "resistivity_times_mean_free_path_along_worst_axis_1e-16_ohm_m2": 30.9}, "structure": {"cell": {"a": 18.75, "b": 4.323, "c": 8.622, "beta": 102.53}, "sites": [["La", "4i", 0.1668, 0, 0.5838], ["La", "4i", 0.1735, 0, 0.0878], ["La", "4i", 0.4996, 0, 0.7305], ["Bi", "2a", 0, 0, 0], ["As", "4i", 0.3325, 0, 0.6657], ["S", "2c", 0, 0, 0.5], ["S", "4i", 0.3348, 0, 0.1677]], "relaxed_in": "r²SCAN+rVV10", "starting_structure": "a calculated one from the Alexandria database"}, "ground_state": {"method": "r²SCAN+rVV10", "program": "dft", "energy_above_hull_meV_per_atom": 41, "magnetic_order": "none"}, "notes_on_the_results": {"notes": ["The plasma frequency is 3.63 eV at 14° from a, 3.09 along b and 2.90 at 14° from the normal to the ab plane, with a root mean square of 3.22. On their own k-mesh, these sums have 0.40 states per eV and atom at the Fermi level.", "The resistivity times λ is 22.0 × 10⁻¹⁶ Ω m² at 18° from a, 28.3 along b and 30.9 at 18° from the normal to the ab plane, with a harmonic mean of 26.5."]}, "run_times": {"this_property": ["r²SCAN+rVV10 single point with band energies, 11 runs (12 atoms, 162 k-points): from 18 s (bands at 69 k-points) to 80 s (bands at 1,185 k-points) on 16 vCPUs (AMD EPYC), summing to 8.1 min.", "BoltzTraP2, band interpolation and Boltzmann transport, 4 runs (12 atoms, 4 bands): from 4 s (69 irreducible k-points) to 7 s (1,171 irreducible k-points) on 4 vCPUs (AMD EPYC), summing to 19 s.", "BoltzTraP2, band interpolation and Boltzmann transport (12 atoms, 4 bands, 3,554 irreducible k-points): 38 s on 32 vCPUs (AMD EPYC).", "Together these used 2.5 vCPU-hours."]}}